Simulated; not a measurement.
{"formula": "C28H22CuF12N8OP2", "space_group": "C2", "property": "orbital make-up of the electronic states", "method": {"name": "r²SCAN+rVV10, with Löwdin's projections of the states", "program": "our DFT code", "known_error": "In our tests on 61 crystals, our DFT code and VASP agreed within 0.05 eV on a centre and 1 point on a share nine times in ten, but another choice of orbitals often changes a share by 10 to 60% of itself, and typically moves a centre by 0.1 eV, or by 0.3 for an early metal's d and 0.7 for a metal's p."}, "notes": ["Our DFT code projects the states on free atoms' orbitals, made orthogonal by Löwdin's method, and our own script averages over energy, so counts and shares are approximate.", "A shell's centre is the mean energy of the middle 80% of its filled states, over all its element's atoms, and its marks are the means around their 10% and 90% points. Its count includes its share of the bonds, so a formally empty shell has one too.", "What a shell has below the lowest energy that is counted, as in the 2s bands of N, O and F, is left out, so its count can be short.", "Energies are from the valence-band top, and states are counted down to −12 eV. A shell may have gaps between its marks, so its centre is a mean and needn't be a level. Weight in a distant band can pull a mark far out, and the centre too.", "The shares of the highest filled and the lowest empty state are means over any states that are degenerate with them. Those within 0.3 eV can differ, since a flatter band nearby can outweigh that state.", "The rest of the states lies in shells that aren't named, such as most elements' outer s, or in no orbital, as between the atoms. Most metals' empty p shells aren't projected on, so their neighbours' counts and shares take in part of that weight.", "The remaining notes are on the crystal's structure and ground state.", "r²SCAN binds monovalent Cu in oxides too weakly against divalent Cu and the metal, by about 0.1 eV for each Cu atom in our test against measurement. So it makes Cu₂O unstable against CuO and Cu, though the real one is stable.", "Without a U, the gap in r²SCAN+rVV10 of a compound with moments on an open d shell can be several times too narrow.", "r²SCAN+rVV10 can choose the wrong magnetic order, or give one to a crystal that really has none."], "caution": "The crystal's structure or ground state is in some doubt; see the notes after the results.", "values": {"filled_shells": {"Cu 3d": {"electrons_per_atom": 9.3, "centre_eV": -2.26, "lower_mark_eV": -4.8, "upper_mark_eV": -0.7}, "C 2p": {"electrons_per_atom": 2.7, "centre_eV": -5.23, "lower_mark_eV": -9.6, "upper_mark_eV": -1.6}, "P 3p": {"electrons_per_atom": 0.8, "centre_eV": -8.38, "lower_mark_eV": -8.6, "upper_mark_eV": -8.0}, "O 2p": {"electrons_per_atom": 5.1, "centre_eV": -4.87, "lower_mark_eV": -8.7, "upper_mark_eV": -2.1}, "N 2p": {"electrons_per_atom": 3.3, "centre_eV": -4.51, "lower_mark_eV": -9.5, "upper_mark_eV": -1.0}, "H 1s": {"electrons_per_atom": 0.6, "centre_eV": -6.25, "lower_mark_eV": -10.0, "upper_mark_eV": -3.5}, "F 2p": {"electrons_per_atom": 5.6, "centre_eV": -5.28, "lower_mark_eV": -8.6, "upper_mark_eV": -3.3}}, "shares_within_0.3_eV_of_the_valence_band_top_percent": {"N 2p": 44, "Cu 3d": 27, "C 2p": 10, "H 1s": 2, "O 2p": 1, "the rest": 16}, "shares_within_0.3_eV_of_the_conduction_band_bottom_percent": {"Cu 3d": 54, "N 2p": 26, "C 2p": 5, "H 1s": 1, "O 2p": 1, "the rest": 13}, "shares_of_the_highest_filled_state_percent": {"N 2p": 45, "Cu 3d": 27, "C 2p": 10, "H 1s": 2, "O 2p": 1, "the rest": 16}, "shares_of_the_lowest_empty_state_percent": {"Cu 3d": 54, "N 2p": 26, "C 2p": 5, "H 1s": 1, "O 2p": 1, "the rest": 13}, "other_spins_edge_below_the_valence_band_top_eV": 0.7, "other_spins_edge_above_the_conduction_band_bottom_eV": 0.41, "top_and_bottom_have_opposite_spins": true}, "structure": {"cell": {"a": 21.216, "b": 8.016, "c": 8.678, "beta": 93.83}, "sites": [["Cu", "2a", 0, -0.0031, 0], ["C", "4c", 0.0316, 0.1722, 0.2978], ["C", "4c", 0.0721, 0.2574, 0.4023], ["C", "4c", 0.0968, 0.785, 0.4792], ["C", "4c", 0.1034, 0.7127, 0.3361], ["C", "4c", 0.1153, 0.0857, 0.1591], ["C", "4c", 0.1323, 0.0128, 0.0131], ["C", "4c", 0.1367, 0.2488, 0.3866], ["C", "4c", 0.1468, 0.8969, 0.7265], ["C", "4c", 0.1511, 0.8301, 0.5692], ["C", "4c", 0.1639, 0.6894, 0.2876], ["C", "4c", 0.1589, 0.159, 0.2649], ["C", "4c", 0.1936, 0.9862, 0.9703], ["C", "4c", 0.201, 0.9275, 0.8242], ["C", "4c", 0.2151, 0.7418, 0.384], ["P", "4c", 0.1229, 0.4392, 0.8414], ["O", "2a", 0, 0.7253, 0], ["N", "4c", 0.0528, 0.0894, 0.1785], ["N", "4c", 0.083, 0.9792, 0.9131], ["N", "4c", 0.0889, 0.9225, 0.7736], ["N", "4c", 0.2095, 0.8104, 0.5221], ["H", "4c", 0.019, 0.1708, 0.6934], ["H", "4c", 0.0345, 0.6553, 0.9722], ["H", "4c", 0.0511, 0.8037, 0.5242], ["H", "4c", 0.0538, 0.3304, 0.4941], ["H", "4c", 0.0621, 0.6756, 0.2638], ["H", "4c", 0.1712, 0.6328, 0.177], ["H", "4c", 0.1696, 0.314, 0.466], ["H", "4c", 0.2091, 0.1506, 0.2508], ["H", "4c", 0.234, 0.0106, 0.05], ["H", "4c", 0.2471, 0.9046, 0.7826], ["H", "4c", 0.2371, 0.2278, 0.6522], ["F", "4c", 0.0659, 0.3625, 0.9332], ["F", "4c", 0.0724, 0.5132, 0.7121], ["F", "4c", 0.1183, 0.6115, 0.9408], ["F", "4c", 0.1279, 0.2691, 0.7438], ["F", "4c", 0.1733, 0.3675, 0.9732], ["F", "4c", 0.1803, 0.5187, 0.7525]], "relaxed_in": "r²SCAN+rVV10", "starting_structure": "a measured one from the Crystallography Open Database"}, "ground_state": {"method": "r²SCAN+rVV10", "program": "our DFT code", "energy_above_hull_meV_per_atom": 230, "magnetic_order": "ferromagnetic", "kind_of_order_is_decided_in_this_method": false}, "notes_on_the_results": {"notes": ["The remaining notes are on the crystal's structure and ground state.", "Its volume ends 7% smaller than in the measured structure from which it began. The calculation leaves out thermal and zero-point expansion.", "The magnetic order is undecided, since the lowest states are too close to rank with confidence. The spins lie 8.0 Å or more apart and hardly couple, so they would be paramagnetic at all but the lowest temperatures."]}, "run_times": {"this_property": ["Our DFT code, r²SCAN+rVV10 single point with density of states (74 atoms, 48 k-points, 448-point k-mesh for the density of states, spin-polarised): 23 min on 16 vCPUs (Intel Xeon)."]}}